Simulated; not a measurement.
{"formula": "SrSnSiO5", "space_group": "C2/c", "property": "electric field gradients and quadrupole couplings", "method": {"name": "r²SCAN", "program": "dft", "known_error": "In our tests on 74 crystals, 83 quadrupole couplings of various elements lay typically 10% from the measured ones, and within 25% four times in five, though small ones can be far off."}, "notes": ["The gradients are for atoms at rest. Vzz is the tensor's principal value of largest size. A coupling is the size of eQVzz/h, for the isotope's tabulated quadrupole moment Q (Stone, IAEA, INDC(NDS)-0833, 2021). A site's number counts its element's sites in the structure's order.", "Spin–orbit coupling is left out, which can move the gradients at and beside Sn. In our tests it moved some heavy elements' by next to nothing, and Bi's in Bi₂Se₃ by over half.", "The remaining notes are on the crystal's structure and ground state.", "The gap in r²SCAN is typically 20 to 30% too narrow, by our tests."], "values": {"sites": {"Sr": {"Vzz_1e21_V_per_m2": 12.3, "asymmetry": 0.74, "isotope": "87Sr", "quadrupole_coupling_size_MHz": 90.7, "highest_NQR_line_MHz": 14.4}, "Sn": {"Vzz_1e21_V_per_m2": -20.7, "asymmetry": 0.28}, "Si": {"Vzz_1e21_V_per_m2": -0.82, "asymmetry": 0.44}, "O1": {"Vzz_1e21_V_per_m2": 10.5, "asymmetry": 0.46, "Vzz_axis": "along c", "isotope": "17O", "quadrupole_coupling_size_MHz": 6.48, "highest_NQR_line_MHz": 1.87}, "O2": {"Vzz_1e21_V_per_m2": 7.2, "asymmetry": 0.33, "Vzz_axis": "at 24° to its shortest bond (to Si)", "isotope": "17O", "quadrupole_coupling_size_MHz": 4.46, "highest_NQR_line_MHz": 1.31}, "O3": {"Vzz_1e21_V_per_m2": 7.93, "asymmetry": 0.28, "Vzz_axis": "at 16° to its shortest bond (to Si)", "isotope": "17O", "quadrupole_coupling_size_MHz": 4.91, "highest_NQR_line_MHz": 1.45}}}, "structure": {"cell": {"a": 6.823, "b": 9.149, "c": 7.228, "beta": 113.55}, "sites": [["Sr", "4e", 0, 0.3383, 0.25], ["Sn", "4a", 0, 0, 0], ["Si", "4e", 0, 0.686, 0.25], ["O", "4e", 0, 0.079, 0.25], ["O", "8f", 0.1, 0.2109, 0.6223], ["O", "8f", 0.1796, 0.4239, 0.9085]], "relaxed_in": "r²SCAN", "starting_structure": "a calculated one from the Alexandria database"}, "ground_state": {"method": "r²SCAN", "program": "dft", "energy_above_hull_meV_per_atom": 7, "magnetic_order": "none"}, "notes_on_the_results": {"notes": ["By Löwdin's projections, O1's p orbital along the axis of Vzz holds 1.52 electrons, and the two across it 1.79 each on average; O2's p orbital along the axis of Vzz holds 1.59 electrons, and the two across it 1.77 each on average; O3's p orbital along the axis of Vzz holds 1.58 electrons, and the two across it 1.78 each on average. These counts move charge from anions to cations, so they compare only between sites with like neighbours, and to about 0.03 electron. In our tests such counts followed large changes of a gradient, but not always those of about 10%."]}, "run_times": {"this_property": ["r²SCAN single point with electric field gradients (16 atoms, 192 k-points): 7 s on 16 vCPUs (AMD EPYC).", "r²SCAN single point (16 atoms, 192 k-points): 9 s on 16 vCPUs (AMD EPYC).", "Together these used 4.3 vCPU-minutes."]}}